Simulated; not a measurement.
{"formula": "Mg2FeO2(BO3)", "space_group": "Pbam", "property": "effective masses", "method": {"name": "r²SCAN+U without spin–orbit coupling or phonons, as the bare bands' conductivity masses, averaged over each edge's carriers at 300 K", "program": "The DFT code and BoltzTraP2 26.3.1", "known_error": "We have no test on magnets, whose masses depend strongly on the functional and the U."}, "notes": ["A carrier's mass is the harmonic mean over directions.", "The distance to the next band is the least at one k-point, among the states within 0.1 eV of the edge.", "The moments are held in their order, which a real crystal may have lost at 300 K. Another order, even of nearly the same energy, can halve or double a heavy mass.", "Values are capped at 50 mₑ. A heavier mass is only rough, and the interpolation's noise can make it far too light.", "These masses can depend strongly on the U, and with the same U two codes differed by a quarter in one of our tests. Real carriers in such a crystal may hop as small polarons, which are left out.", "The remaining notes are on the crystal's structure and ground state.", "In our tests on oxides, the gap in r²SCAN with a U missed measured ones by 0.5 eV on average, and was about as often too wide as too narrow.", "r²SCAN+U can choose the wrong magnetic order, or give one to a crystal that really has none."], "structure": {"cell": {"a": 9.265, "b": 12.317, "c": 3.007}, "sites": [["Mg", "2a", 0, 0, 0], ["Mg", "2d", 0, 0.5, 0.5], ["Mg", "4g", 0.0019, 0.282, 0], ["Fe", "4h", 0.239, 0.1161, 0.5], ["B", "4h", 0.2261, 0.8601, 0.5], ["O", "4g", 0.107, 0.1432, 0], ["O", "4g", 0.1169, 0.5766, 0], ["O", "4h", 0.1257, 0.3576, 0.5], ["O", "4h", 0.1491, 0.7632, 0.5], ["O", "4h", 0.1491, 0.9566, 0.5]], "relaxed_in": "r²SCAN+U (U = 2.5 eV on Fe)", "starting_structure": "a calculated one from the Materials Project"}, "values": {"electron_mass_mₑ": 2.6, "electron_masses_by_direction_mₑ": {"along c": 0.87, "along a": 37, "along b": "over 50"}, "electron_density_of_states_mass_mₑ": 6.2, "effective_density_of_conduction_states_at_300_K_per_cm3": 3.9e+20, "conduction_bottom_at": "Γ", "distance_to_the_next_conduction_band_of_its_spin_eV": 0.0, "hole_mass_mₑ": 2.0, "hole_masses_by_direction_mₑ": {"along c": 0.7, "along a": 22, "along b": "over 50"}, "hole_density_of_states_mass_mₑ": 4.9, "effective_density_of_valence_states_at_300_K_per_cm3": 2.7e+20, "valence_top_at": "Γ", "distance_to_the_next_valence_band_of_its_spin_eV": 0.0}, "ground_state": {"method": "r²SCAN+U", "program": "dft", "energy_above_hull_meV_per_atom": 0, "magnetic_order": "antiferromagnetic"}, "notes_on_the_results": {"notes": ["Electrons, whose edge lies at Γ: 0.87 mₑ along c, 37.2 along a and 3700 along b, with a harmonic mean of 2.56. Their density-of-states mass, with all bands and valleys, is 6.18 mₑ. At the edge's own wavevector, the next band of its spin lies 0.05 eV higher. Among the states within 0.1 eV of the edge, that vertical distance falls to zero.", "Holes, whose edge lies at Γ: 0.70 mₑ along c, 21.7 along a and 21000 along b, with a harmonic mean of 2.02. Their density-of-states mass, with all bands and valleys, is 4.89 mₑ. At the edge's own wavevector, the next band of its spin lies 0.04 eV lower. Among the states within 0.1 eV of the edge, that vertical distance falls to zero."]}, "run_times": {"this_property": ["r²SCAN+U single point with band energies, 6 runs (36 atoms, 120 k-points, spin-polarised): from 33 s (bands at 1 k-point) to 4.3 min (bands at 320 k-points) on 16 vCPUs (AMD EPYC), summing to 13 min.", "BoltzTraP2, band interpolation and Boltzmann transport (36 atoms, 12 bands, 312 irreducible k-points): 5 s on 4 vCPUs (AMD EPYC).", "Together these used 3.5 vCPU-hours."]}}